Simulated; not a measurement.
{"formula": "Ca3Ag2Ge3", "space_group": "Cmcm", "property": "optical response and colour of a metal", "method": {"name": "r²SCAN", "program": "dft", "known_error": "In our tests on 21 metals, its reflectance near 633 nm missed the measured one by 4 percentage points in the median, but by 19 to 28 in copper, TiN and AuAl₂, and in an earlier test by 38 in VN."}, "notes": ["The spectrum is that of independent particles, without local fields or spin–orbit coupling. The free electrons' damping isn't calculated, but taken as 0.1 eV. The transitions between bands are smeared by 0.1 eV, and their lifetimes, which would smooth peaks and dips, are left out.", "A reflectance is a flat surface's at normal incidence, and the colour is that of its mirror reflection in daylight. They and ε are means over polarisations. The film is free-standing and has that mean ε, and the sunlight is AM1.5G. The sphere is far smaller than the wavelength, and a value for a range is a mean over photon energy.", "r²SCAN puts the filled d bands of Ag too high, so any transitions from them begin too low, in a true metal by some tenths of an eV.", "The lowest plasmon is taken as the first energy at which ε₁ rises through zero with an ε₂ under 2, or under 5 if that zero is sharp. The strongest peak of energy loss can lie far higher. Over 8 eV ε₁ often grazes zero, so the plasmon can be many eV wide, and another zero could have counted. Its energy hasn't been tested against measurement."], "values": {"unscreened_plasma_energy_of_free_electrons_eV": 3.15, "least_unscreened_plasma_energy_over_polarisations_eV": 2.34, "polarisation_of_plasmon_and_onset": "along a", "lowest_plasmon_eV": 12.95, "interband_onset_eV": null, "reflectance_percent": {"450 nm": 51, "550 nm": 46, "633 nm": 46, "650 nm": 45}, "permittivity_at_633_nm": {"ε1": 8.4, "ε2": 18}, "interband_ε2": {"0.5 eV": 21, "0.75 eV": 25, "1 eV": 15, "1.25 eV": 10, "1.5 eV": 12, "2 eV": 18, "3 eV": 12, "5 eV": 6.0}, "colour_CIELAB": {"L*": 74, "a*": 1, "b*": -5, "C*": 5}, "sunlight_absorbed_by_an_opaque_piece_percent": 53, "daylight_through_a_10_nm_film_percent": 26, "width_of_hyperbolic_range_eV": 0.0, "absorption_of_a_small_sphere_in_water_um2_per_um3": {"400 to 700 nm": 14, "700 to 1350 nm": 7.4}, "mean_interband_ε2_from_800_to_2500_nm": 16}, "structure": {"cell": {"a": 4.474, "b": 10.819, "c": 14.839}, "sites": [["Ca", "4c", 0, 0.1295, 0.25], ["Ca", "8f", 0, 0.4052, 0.1113], ["Ag", "8f", 0, 0.2981, 0.5971], ["Ge", "4c", 0, 0.8358, 0.25], ["Ge", "8f", 0, 0.1022, 0.0378]], "relaxed_in": "r²SCAN", "starting_structure": "a calculated one from the Alexandria database"}, "ground_state": {"method": "r²SCAN", "program": "dft", "energy_above_hull_meV_per_atom": 34, "magnetic_order": "none"}, "notes_on_the_results": {"notes": ["The free electrons' plasma energy is 3.15 eV (4.0 along a, 2.9 along b and 2.3 along c). The plasmon is given for light polarised along a, where the crystal conducts best. That polarisation's ε₁ first rises through zero at 1.15 eV, but with an ε₂ of 7.1 that is too damped to count as a plasmon. The lowest zero that is sharp, or has little loss, is the plasmon at 12.95 eV.", "Up to 8 eV, the mean ε₂ of the transitions between bands has local peaks of 25 at 0.7 eV and 17 at 2.5 eV. For light polarised along a, the ε₂ of the transitions between bands is already over 1 at 0.3 eV, the lowest energy that is looked at, so no onset is given. A clear window, in which it stays under 1 just above the plasmon, is looked for only where the plasmon lies under 5 eV.", "At 633 nm, by axis, ε is 8.4 + 11i along a, 6.4 + 19i along b and 10 + 23i along c. Depending on the polarisation, it reflects 38% along a, 49% along b and 51% along c, a contrast of 13 points.", "Between 0.5 and 5 eV, a small sphere of it in water absorbs with its most prominent peak at 1.09 eV, where its cross-section for each volume is 9.2 μm² per μm³ and ε is −1.7 + 7.4i for the polarisation that absorbs most. By 5 eV that cross-section has risen further, to 79. The sphere's plasmon needs ε₁ near −3.5 and a small ε₂.", "From 2.50 eV to 3.78 eV, ε₁ is negative for one polarisation and positive for another, and that is the widest of several such stretches. But to count as hyperbolic it has to be larger in size than ε₂ in both, and no such range is 0.05 eV wide. Within that stretch it comes nearest at 2.80 eV, where ε is 3.0 + 12i along a, −5.2 + 19i along b and −4.0 + 15i along c."]}, "run_times": {"this_property": ["r²SCAN single point with independent-particle optics (16 atoms, 160 k-points, 40-point k-mesh for the optics, 243 bands, k·p interpolation between the k-points): 5.6 min on 4 vCPUs (Intel Xeon)."]}}